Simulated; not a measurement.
{"formula": "Ba2Mg4ZnIn3", "space_group": "P-4m2", "property": "plasma frequency and Fermi velocity", "method": {"name": "r²SCAN", "program": "The DFT code and BoltzTraP2 26.3.1", "known_error": "In our tests on 28 metals, its plasma frequencies missed the measured ones by 13% in the median and were mostly too high, most of all in the magnets Fe and FeSn, at 1.7 and 2.6 times the measured."}, "notes": ["BoltzTraP2 interpolated the bands from 3200 irreducible k-points. The sums over the Fermi surface are at 300 K, without spin–orbit coupling. The plasma frequency is Drude's, unscreened. All electrons are taken to have one mean free path λ, which isn't calculated. Correlations that make electrons heavier are left out."], "values": {"plasma_frequency_eV": 4.11, "rms_fermi_velocity_1e5_m_per_s": 5.46, "resistivity_times_mean_free_path_1e-16_ohm_m2": 17.2, "lowest_plasma_frequency_eV": 3.6, "highest_plasma_frequency_eV": 4.33, "resistivity_times_mean_free_path_along_best_axis_1e-16_ohm_m2": 15.2, "resistivity_times_mean_free_path_along_worst_axis_1e-16_ohm_m2": 23.5}, "structure": {"cell": {"a": 4.947, "c": 11.938}, "sites": [["Ba", "2g", 0, 0.5, 0.2554], ["Mg", "1a", 0, 0, 0], ["Mg", "1b", 0.5, 0.5, 0], ["Mg", "2g", 0, 0.5, 0.621], ["Zn", "1c", 0.5, 0.5, 0.5], ["In", "1d", 0, 0, 0.5], ["In", "2g", 0, 0.5, 0.8637]], "relaxed_in": "r²SCAN", "starting_structure": "a calculated one from the Alexandria database"}, "ground_state": {"method": "r²SCAN", "program": "dft", "energy_above_hull_meV_per_atom": 68, "magnetic_order": "none"}, "notes_on_the_results": {"notes": ["The plasma frequency is 4.33 eV in the ab plane and 3.60 along c, with a root mean square of 4.11. On their own k-mesh, these sums have 0.63 states per eV and atom at the Fermi level.", "The resistivity times λ is 15.2 × 10⁻¹⁶ Ω m² in the ab plane and 23.5 along c, with a harmonic mean of 17.2."]}, "run_times": {"this_property": ["r²SCAN single point with band energies (10 atoms, 144 k-points, bands at 40 k-points): 31 s on 4 vCPUs (AMD EPYC).", "r²SCAN single point with band energies, 11 runs (10 atoms, 144 k-points): from 16 s (bands at 84 k-points) to 93 s (bands at 1,600 k-points) on 16 vCPUs (AMD EPYC), summing to 8.5 min.", "BoltzTraP2, band interpolation and Boltzmann transport, 5 runs (10 atoms): from 6 s (6 bands, 40 irreducible k-points) to 20 s (7 bands, 1,176 irreducible k-points) on 4 vCPUs, summing to 45 s.", "BoltzTraP2, band interpolation and Boltzmann transport (10 atoms, 7 bands, 3,200 irreducible k-points): 50 s on 32 vCPUs (AMD EPYC).", "Together these used 2.8 vCPU-hours."]}}